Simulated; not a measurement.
{"formula": "GaF3", "space_group": "Fd-3m", "property": "Bader charges", "method": {"name": "r²SCAN, with Bader's analysis of the density", "program": "our DFT code", "known_error": "In our tests on over 100 crystals, our DFT code's and VASP's mean charges of an element differed by 0.01 e in the median, and by about 0.3 e at most, in perchlorates, where our DFT code's match a calculation with all the electrons."}, "notes": ["A Bader charge is not an oxidation state: in a salt it's usually smaller, and in an alloy it also counts how the atoms share the space.", "Our own script averages the atoms' charges, and gives any maximum of the density on a bond between two like atoms of a non-metal or metalloid to those atoms.", "The remaining notes are on the crystal's structure and ground state.", "The gap of a halide in r²SCAN is typically 25 to 35% too narrow, by our tests."], "values": {"mean_charges_e": {"Ga": 2.24, "F": -0.75}, "mean_basin_volumes_Å3": {"Ga": 6.4, "F": 14.2}}, "structure": {"origin_choice": 2, "cell": {"a": 10.056}, "sites": [["Ga", "16c", 0, 0, 0], ["F", "48f", 0.3135, 0.125, 0.125]], "relaxed_in": "r²SCAN", "starting_structure": "a calculated one from the Open Quantum Materials Database"}, "ground_state": {"method": "r²SCAN", "program": "our DFT code", "energy_above_hull_meV_per_atom": 17, "magnetic_order": "none"}, "notes_on_the_results": {"notes": ["The basins leave out 23% of the cell, where the density is under 0.001 electrons per bohr³.", "The remaining notes are on the crystal's structure and ground state.", "The crystal lies 17 meV per atom above another structure of this formula, a measured one (COD 8100893) in space group R-3c."]}, "run_times": {"this_property": ["Our DFT code, r²SCAN single point with Bader charges (16 atoms, 6×6×6 k-mesh): 12 s on 4 vCPUs (AMD EPYC)."]}}